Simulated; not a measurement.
{"formula": "MgVF5", "space_group": "P2_1/c", "property": "relaxed structure and formation energy", "method": {"name": "r²SCAN+U (U = 1 eV on V)", "program": "dft", "known_error": "On oxides and halides with a U in our tests, it missed measured formation enthalpies by 0.03 eV per atom and volumes by 1% on average. Its competing phases and elements may have used any of our builds. Put on one zero, their energies agreed within 0.13 meV per atom in nine of ten, but about one magnetic run in fifty ended in another state."}, "notes": ["The hull is built from a list of measured and predicted phases of these elements, in the same method. Most of those were relaxed by a learned potential and then loosely by DFT, which in a few left the potential's cell as it was.", "The energies of the metals with a U, and of O₂, F₂ and Cl₂, each have a shift that is fitted to measured formation enthalpies.", "In our tests on fluorides of Cr and Co, the method favoured the metal's higher valence by about 0.2 eV per metal atom, which bears on the energy above the hull.", "A label such as F1 counts that element's sites, in the structure's order.", "The formation energy is relative to hcp Mg, V's fitted energy and F₂'s fitted energy.", "In our tests on five chlorides and bromides, the gap in r²SCAN with a U was up to 1.5 eV too narrow. We have tested no fluoride, whose gap may be several eV too narrow.", "r²SCAN+U can choose the wrong magnetic order, or give one to a crystal that really has none."], "caution": "Some of these results are doubtful; see the notes after them.", "structure": {"cell": {"a": 5.018, "b": 9.615, "c": 7.443, "beta": 109.61}, "sites": [["Mg", "4e", 0.0297, 0.0137, 0.2267], ["V", "4e", 0.3907, 0.2419, 0.6253], ["F", "4e", 0.0855, 0.1165, 0.609], ["F", "4e", 0.1425, 0.107, 1.0076], ["F", "4e", 0.2885, 0.6405, 0.3385], ["F", "4e", 0.3369, 0.171, 0.36], ["F", "4e", 0.3659, 0.5961, 0.7602]], "relaxed_in": "r²SCAN+U (U = 1 eV on V)", "before_relaxation": {"source": "a calculated one from the Materials Project", "space_group": "P2_1/c", "cell": {"a": 5.192, "b": 9.772, "c": 7.566, "beta": 110.36}, "sites": [["Mg", "4e", 0.0254, 0.0118, 0.2482], ["V", "4e", 0.3955, 0.2467, 0.6021], ["F", "4e", 0.1062, 0.1109, 0.5777], ["F", "4e", 0.1405, 0.1054, 0.9913], ["F", "4e", 0.2906, 0.6323, 0.3466], ["F", "4e", 0.3353, 0.1792, 0.3364], ["F", "4e", 0.3513, 0.5992, 0.8001]]}}, "values": {"formation_energy_eV_per_atom": -3.429, "energy_above_hull_meV_per_atom": 44, "band_gap_eV": 1.89, "gap_is_direct": true, "least_direct_gap_eV": 1.89, "density_g_per_cm3": 3.34, "volume_Å3_per_atom": 12.08, "magnetic_order": "ferromagnetic", "kind_of_order_is_decided_in_this_method": false, "net_moment_μB_per_formula_unit": 2.0, "dimensions_of_bonding": 3, "is_polar": false, "nearest_neighbours_Å": {"V–F": 1.87, "Mg–F": 1.93}, "neighbours": {"Mg": "6 F at 1.93 to 2.15 Å [MgF₆ octahedron, uneven bonds, angles 74 to 118°]", "V": "6 F at 1.87 to 2.04 Å [VF₆ octahedron, angles 80 to 100°]", "F1, F3 and F5": "1 V at 1.87 to 1.92 Å and 1 Mg at 1.93 to 1.97 Å", "F2": "1 V at 1.92 Å and 2 Mg at 2.03 and 2.10 Å", "F4": "2 V at 2.02 and 2.04 Å and 1 Mg at 2.15 Å"}, "shortest_distances_of_other_pairs_Å": {"Mg–V": 3.21, "Mg–Mg": 3.3, "V–V": 3.73}, "lowest_mixture_of_other_formulas": [{"formula": "VF3", "space_group": "R-3c", "share_of_atoms": 0.571, "formation_energy_eV_per_atom": -3.192}, {"formula": "MgF2", "space_group": "P4_2/mnm", "share_of_atoms": 0.429, "formation_energy_eV_per_atom": -3.849, "structure_is_from": "the Materials Project"}], "energy_above_that_mixture_meV_per_atom": 44}, "notes_on_the_results": {"notes": ["DFT reaches this structure both by itself and after a learned potential has taken the relaxation's first steps. No distortion of lower symmetry was looked for, except any that an order of spins or orbitals brings, so the crystal may be unstable against one.", "The lowest orders that were compared lie within 1 meV per magnetic atom of each other, so in this method the crystal would order only below about 10 K, if at all, unless other pairs of spins couple more strongly.", "Through its 6 F, Mg shares edges with 1 Mg and 1 V, and corners with 5 V. Through its 6 F, V shares an edge with 1 Mg, and corners with 5 Mg and 2 V (V–F–V 133°).", "Another structure of this formula, one from the Materials Project in space group C2/c, lies 8 meV per atom below the crystal. That structure has a formation energy of −3.438 eV per atom and 12.3 Å³ per atom, and is listed with 14 atoms in its primitive cell. On its own mesh of k-points, that structure's gap is 1.9 eV in r²SCAN+U (a full calculation may find another magnetic order, and a gap that differs by about 1 eV).", "The magnetic order is undecided, since the lowest states are too close to rank with confidence.", "Occupations of the d shells' natural orbitals, out of 1 for each spin, with U = 1 eV on V: V, majority 0.99 × 2, 0.23, 0.16, 0.13 and minority 0.19, 0.15, 0.10, 0.07, 0.06.", "The electrons with a U may settle in several states, and this is the lowest that a search found in this cell.", "The band gap is direct, at a point near k = (0.33, 0, −0.42). Both edges of the gap belong to the majority spin. The valence bands are as high at Γ, to within 0.01 eV. Here k is in the reciprocal axes of the conventional cell."]}, "run_times": {"relaxation_and_ground_state": ["The learned potential PET-OMat, first guess at the structure, which DFT may not use (28 atoms): 15 s on 4 vCPUs (Intel Xeon).", "r²SCAN+U single point, 27 runs (spin-polarised): from 9 s (28 atoms, 36 k-points) to 97 s (56 atoms, 60 k-points) on 16 vCPUs (AMD EPYC), summing to 10 min.", "r²SCAN+U single point, 3 runs (28 atoms, light settings): from 20 s (36 k-points) to 28 s (20 k-points, spin-polarised) on 4 vCPUs (AMD EPYC), summing to 72 s.", "r²SCAN+U search for the lowest filling of the orbitals, 3 runs (28 atoms, 6 k-points, spin-polarised, light settings): 26 s to 4.7 min each on 4 vCPUs (AMD EPYC), summing to 9.1 min.", "r²SCAN+U relaxation, 2 runs (28 atoms, spin-polarised): 17 s (20 k-points, 5 steps) and 26 s (36 k-points, 6 steps) on 16 vCPUs (AMD EPYC).", "r²SCAN+U single point with band energies, 2 runs (28 atoms, 120 k-points, spin-polarised): 35 s (bands at 77 k-points) and 38 s (bands at 48 k-points) on 16 vCPUs (AMD EPYC).", "Together these used 4.0 vCPU-hours."]}}